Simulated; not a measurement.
{"formula": "TiOS", "space_group": "P2_1/m", "property": "relaxed structure and formation energy", "method": {"name": "r²SCAN+rVV10", "program": "dft", "known_error": "On layered crystals in our tests, it missed measured formation enthalpies by 0.08 eV per atom and volumes by 1.9% on average. Its competing phases and elements may have used any of our builds. Put on one zero, their energies agreed within 0.13 meV per atom in nine of ten, but about one magnetic run in fifty ended in another state."}, "notes": ["A learned potential took the relaxation's first steps, and DFT finished it. No distortion of lower symmetry was looked for, except any that an order of spins or orbitals brings, so the crystal may be unstable against one.", "The hull is built from a list of measured and predicted phases of these elements, in the same method. Most of those were relaxed by a learned potential and then loosely by DFT, which in a few left the potential's cell as it was.", "In our tests the cohesive energies of 22 transition metals missed by 0.4 eV per atom on average, and a compound carries its elements' errors in proportion."], "caution": "Some of these results are doubtful; see the notes after them.", "values": {"formation_energy_eV_per_atom": -2.347, "energy_above_hull_meV_per_atom": 101, "cohesive_energy_eV_per_atom": 5.96, "band_gap_eV": 0.87, "gap_is_direct": false, "least_direct_gap_eV": 0.91, "density_g_per_cm3": 3.23, "volume_Å3_per_atom": 16.45, "magnetic_order": "none", "dimensions_of_bonding": 2, "is_polar": false, "nearest_neighbours_Å": {"Ti–O": 1.93, "Ti–S": 2.38}, "neighbours": {"Ti": "3 O (2 at 1.93 and 1 at 2.01 Å) and 3 S (1 at 2.38 and 2 at 2.46 Å) [TiO₃S₃ octahedron, angles 80 to 112°]", "O": "3 Ti (2 at 1.93 and 1 at 2.01 Å)", "S": "3 Ti (1 at 2.38 and 2 at 2.46 Å)"}, "shortest_distances_of_other_pairs_Å": {"Ti–Ti": 3.01}, "lowest_mixture_of_other_formulas": [{"formula": "TiO2", "space_group": "Pbcn", "share_of_atoms": 0.5, "formation_energy_eV_per_atom": -3.38, "structure_is_from": "the Materials Project"}, {"formula": "TiS2", "space_group": "P-3m1", "share_of_atoms": 0.5, "formation_energy_eV_per_atom": -1.515, "structure_is_from": "the Materials Project"}], "energy_above_that_mixture_meV_per_atom": 101}, "structure": {"cell": {"a": 5.49, "b": 3.214, "c": 5.987, "beta": 110.87}, "sites": [["Ti", "2e", 0.2351, 0.25, 0.0095], ["O", "2e", 0.8459, 0.25, 0.8512], ["S", "2e", 0.6808, 0.25, 0.2657]], "relaxed_in": "r²SCAN+rVV10", "before_relaxation": {"source": "a calculated one from the Alexandria database", "space_group": "P2_1/m", "cell": {"a": 5.548, "b": 3.226, "c": 6.505, "beta": 101.18}, "sites": [["Ti", "2e", 0.2361, 0.25, 0.0142], ["O", "2e", 0.8735, 0.25, 0.8648], ["S", "2e", 0.6324, 0.25, 0.232]]}}, "notes_on_the_results": {"notes": ["In a separate calculation of its elastic constants at 0 K, a strain lowered the structure's energy, so it came out mechanically unstable. These values are for it undistorted.", "Through its 3 O and 3 S, Ti shares edges with 6 Ti.", "The strongest bonds, judged by their lengths, form layers, and the shortest contact between those is O–S at 3.29 Å.", "The formation energy is relative to ω-Ti (lower in r²SCAN+rVV10 than its usual form), O₂ molecules and orthorhombic S₈.", "Another structure of this formula, one built by analogy with a form of HfOS, in space group P2_13, lies 20 meV per atom below the crystal. That structure has a formation energy of −2.367 eV per atom and 13.1 Å³ per atom, and is listed with 12 atoms in its primitive cell. On its own mesh of k-points, that structure's gap is 1.6 eV in r²SCAN+rVV10.", "The TiO₂ in the mixture lies 9 meV per atom below its usual form, which is in space group P4_2/mnm (COD 9001681).", "No lower state came from starting with parallel or opposed spins.", "The band gap is indirect, from Γ to a point near k = (0.5, 0.32, −0.5). The least direct gap lies at Γ. Here k is in the reciprocal axes of the conventional cell.", "At its size, the gap in r²SCAN+rVV10 is typically 20 to 40% too narrow, by our tests, and can be under half the real one."]}, "run_times": {"relaxation_and_ground_state": ["The learned potential PET-MAD, first guess at the structure, which DFT may not use (6 atoms): 17 s on 4 vCPUs (Intel Xeon).", "r²SCAN+rVV10 single point, 4 runs (6 atoms): from 5 s (120 k-points, light settings) to 13 s (384 k-points) on 4 vCPUs (AMD EPYC), summing to 37 s.", "r²SCAN+rVV10 relaxation, 3 runs (6 atoms): from 5 s (180 k-points, 2 steps) to 13 s (180 k-points, 11 steps) on 16 vCPUs (AMD EPYC), summing to 24 s.", "r²SCAN+rVV10 single point with band energies (6 atoms, 240 k-points, bands at 340 k-points): 7 s on 16 vCPUs (AMD EPYC).", "r²SCAN+rVV10 single point with band energies (6 atoms, 240 k-points, bands at 15 k-points): 8 s on 4 vCPUs (AMD EPYC).", "Together these used 12 vCPU-minutes."]}}